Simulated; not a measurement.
{"formula": "Ba2SrYS4", "space_group": "P2/m", "property": "relaxed structure and formation energy", "method": {"name": "r²SCAN+rVV10", "program": "dft"}, "notes": ["A learned potential took the relaxation's first steps, and DFT finished it. No distortion of lower symmetry was looked for, except any that an order of spins or orbitals brings, so the crystal may be unstable against one.", "The hull is built from a list of measured and predicted phases of these elements, in the same method. Most of those were relaxed by a learned potential and then loosely by DFT, which in a few left the potential's cell as it was.", "In our tests the cohesive energies of 22 transition metals missed by 0.4 eV per atom on average, and a compound carries its elements' errors in proportion.", "The states at the Fermi level are averaged over about 0.1 eV.", "A label such as Ba1 counts that element's sites, in the structure's order.", "Our list of phases has no other structure of this formula, so none was compared."], "values": {"formation_energy_eV_per_atom": -2.395, "energy_above_hull_meV_per_atom": 29, "cohesive_energy_eV_per_atom": 5.28, "band_gap_eV": 0.0, "states_at_fermi_level_per_eV_per_atom": 0.23, "unenhanced_sommerfeld_coefficient_mJ_per_K2_per_mol_of_atoms": 0.55, "density_g_per_cm3": 4.37, "volume_Å3_per_atom": 27.5, "magnetic_order": "none", "dimensions_of_bonding": 3, "is_polar": false, "nearest_neighbours_Å": {"Y–S": 2.82, "Sr–S": 2.96, "Ba–S": 3.1}, "neighbours": {"Ba1": "6 S (4 at 3.20 and 2 at 3.23 Å) [BaS₆ octahedron, angles 82 to 98°]", "Ba2": "6 S at 3.10 Å [BaS₆ octahedron, angles 82 to 98°]", "Sr": "6 S at 2.96 Å [SrS₆ octahedron, angles 84 to 96°]", "Y": "6 S (2 at 2.82 and 4 at 2.85 Å) [YS₆ octahedron, angles 84 to 96°]", "S1": "1 Y at 2.82 Å, 2 Sr at 2.96 Å and 3 Ba (2 at 3.10 and 1 at 3.23 Å)", "S2": "2 Y at 2.85 Å, 1 Sr at 2.96 Å and 3 Ba (1 at 3.10 and 2 at 3.20 Å)"}, "lowest_mixture_of_other_formulas": [{"formula": "BaS", "space_group": "Fm-3m", "share_of_atoms": 0.5, "formation_energy_eV_per_atom": -2.448, "structure_is_from": "the Materials Project"}, {"formula": "SrS", "space_group": "Fm-3m", "share_of_atoms": 0.25, "formation_energy_eV_per_atom": -2.489, "structure_is_from": "the Materials Project"}, {"formula": "YS", "space_group": "Fm-3m", "share_of_atoms": 0.25, "formation_energy_eV_per_atom": -2.308, "structure_is_from": "the Materials Project"}], "energy_above_that_mixture_meV_per_atom": 29}, "structure": {"cell": {"a": 7.348, "b": 4.215, "c": 7.504, "beta": 108.81}, "sites": [["Ba", "1a", 0, 0, 0], ["Ba", "1e", 0.5, 0.5, 0], ["Sr", "1f", 0, 0.5, 0.5], ["Y", "1g", 0.5, 0, 0.5], ["S", "2m", 0.256, 0, 0.7224], ["S", "2n", 0.2736, 0.5, 0.2837]], "relaxed_in": "r²SCAN+rVV10", "before_relaxation": {"source": "a calculated one from the Alexandria database", "space_group": "P2/m", "cell": {"a": 7.416, "b": 4.26, "c": 7.553, "beta": 108.87}, "sites": [["Ba", "1a", 0, 0, 0], ["Ba", "1e", 0.5, 0.5, 0], ["Sr", "1f", 0, 0.5, 0.5], ["Y", "1g", 0.5, 0, 0.5], ["S", "2m", 0.2562, 0, 0.7216], ["S", "2n", 0.2741, 0.5, 0.2845]]}}, "notes_on_the_results": {"notes": ["Through its 6 S, Ba1 shares edges with 6 Ba, 4 Sr and 2 Y, and corners with 6 Y. Through its 6 S, Ba2 shares edges with 6 Ba, 2 Sr and 4 Y, and corners with 6 Sr. Through its 6 S, Sr shares edges with 6 Ba, 2 Sr and 4 Y, and corners with 6 Ba. Through its 6 S, Y shares edges with 6 Ba, 4 Sr and 2 Y, and corners with 6 Ba.", "The formation energy is relative to bcc Ba, fcc Sr (ferromagnetic in r²SCAN+rVV10, unlike the real metal; the moments lower that metal by about 8 meV per Sr atom), hcp Y (ferromagnetic in r²SCAN+rVV10, unlike the real metal; the moments lower that metal by about 40 meV per Y atom) and orthorhombic S₈.", "No lower state came from starting with parallel spins."], "on_the_method": {"known_error": "On compounds with a large volume per atom in our tests, it missed measured formation enthalpies by 0.06 eV per atom and volumes by 1.7% on average. Its competing phases and elements may have used any of our builds. Put on one zero, their energies agreed within 0.13 meV per atom in nine of ten, but about one magnetic run in fifty ended in another state."}}, "run_times": {"relaxation_and_ground_state": ["The learned potential PET-MAD, first guess at the structure, which DFT may not use (8 atoms): 11 s on 4 vCPUs (AMD EPYC).", "r²SCAN+rVV10 single point, 2 runs (8 atoms): 11 s (48 k-points, spin-polarised) and 11 s (144 k-points, light settings) on 4 vCPUs (AMD EPYC).", "r²SCAN+rVV10 single point, 3 runs (8 atoms): from 7 s (144 k-points, spin-polarised, light settings) to 10 s (384 k-points) on 16 vCPUs (AMD EPYC), summing to 26 s.", "r²SCAN+rVV10 relaxation (8 atoms, 168 k-points, 5 steps): 13 s on 16 vCPUs (AMD EPYC).", "r²SCAN+rVV10 single point with band energies (8 atoms, 224 k-points, bands at 311 k-points): 13 s on 16 vCPUs (AMD EPYC).", "Together these used 16 vCPU-minutes."]}}